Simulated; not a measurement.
{"formula": "C14H6CaCuN2O8", "space_group": "P2_1/c", "property": "band gap", "method": {"name": "HSE06, without phonons or spin–orbit coupling", "program": "dft", "known_error": "In our tests on nine magnetic oxides of copper, HSE06's gap was always wider than the measured one, by 1.4 eV on average."}, "notes": ["The least direct gap is taken within one spin.", "Excitations within a partly filled d shell can absorb light far below this gap.", "Coordinates of k are in the reciprocal axes of the conventional cell.", "The remaining notes are on the crystal's structure and ground state.", "r²SCAN binds monovalent Cu in oxides too weakly against divalent Cu and the metal, by about 0.1 eV for each Cu atom in our test against measurement. So it makes Cu₂O unstable against CuO and Cu, though the real one is stable.", "r²SCAN+rVV10 can choose the wrong magnetic order, or give one to a crystal that really has none."], "caution": "The crystal's structure or ground state is in some doubt; see the notes after the results.", "values": {"band_gap_eV": 3.71, "gap_type": "indirect", "valence_top_at": "zone-boundary point k = (0, 0.5, 0.5)", "conduction_bottom_at": "Γ", "least_direct_gap_eV": 3.79, "least_direct_gap_at": "zone-boundary point k = (0, 0.5, 0.5)", "sizes_of_the_largest_moments_within_atomic_spheres_μB": {"Cu": 0.72}}, "structure": {"cell": {"a": 4.845, "b": 15.169, "c": 9.469, "beta": 105.25}, "sites": [["Ca", "2a", 0, 0, 0], ["Cu", "2d", 0.5, 0, 0.5], ["C", "4e", 0.1515, 0.0199, 0.6792], ["C", "4e", 0.1823, 0.1856, 0.7264], ["C", "4e", 0.2598, 0.1109, 0.6622], ["C", "4e", 0.2806, 0.2331, 0.192], ["C", "4e", 0.4404, 0.642, 0.4456], ["C", "4e", 0.4605, 0.2294, 0.0991], ["C", "4e", 0.4645, 0.6923, 0.9574], ["O", "4e", 0.0268, 0.5089, 0.7489], ["O", "4e", 0.2285, 0.6411, 0.499], ["O", "4e", 0.2431, 0.5414, 0.1114], ["O", "4e", 0.4176, 0.0762, 0.0735], ["N", "4e", 0.4327, 0.1151, 0.5722], ["H", "4e", 0.0432, 0.1795, 0.7989], ["H", "4e", 0.2181, 0.1721, 0.2346], ["H", "4e", 0.3246, 0.6915, 0.0297]], "relaxed_in": "r²SCAN+rVV10", "starting_structure": "a measured one from the Crystallography Open Database"}, "ground_state": {"method": "r²SCAN+rVV10", "program": "dft", "energy_above_hull_meV_per_atom": 191, "band_gap_eV": 1.84, "magnetic_order": "ferromagnetic", "kind_of_order_is_decided_in_this_method": false}, "notes_on_the_results": {"notes": ["Both edges belong to the majority spin.", "The remaining notes are on the crystal's structure and ground state.", "The magnetic order is undecided, since the lowest states are too close to rank with confidence."]}, "run_times": {"this_property": ["HSE06 single point with band energies (64 atoms, 12 k-points, bands at 5 k-points, spin-polarised): 61 s on 32 vCPUs (AMD EPYC)."]}}